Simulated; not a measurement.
{"formula": "Ba2MgAl", "space_group": "Imm2", "property": "magnetic ground state among collinear orders", "method": {"name": "r²SCAN", "program": "dft", "known_error": "On metals with no moment on V to Ni or in an f shell in our tests, it told rightly whether a magnet has a net moment or is an antiferromagnet in 4 of 7, gave moments to 7 of 18 that have no magnetic order, and made weak magnets' moments several times too large. Its competing phases and elements may have used any of our builds. Put on one zero, their energies agreed within 0.13 meV per atom in nine of ten, but about one magnetic run in fifty ended in another state."}, "notes": ["The moments are spins alone, and a site's is that within a sphere whose radius is about 0.4 of its atom's shortest bond.", "A label such as Ba1 counts that element's sites, in the structure's order.", "The polarisation is averaged over about 0.1 eV."], "caution": "Some of these results are doubtful; see the notes after them.", "values": {"magnetic_order": "ferrimagnetic", "kind_of_order_is_decided_in_this_method": false, "net_moment_μB_per_formula_unit": 0.11, "magnetisation_T": 0.008, "site_moments_μB": {"Ba1": 0.06, "Al": -0.05}, "spin_polarisation_at_fermi_level_percent": 16, "list_of_orders": [{"order": "weak moments", "energy_meV_per_magnetic_atom": 0}, {"order": "no moments", "energy_meV_per_magnetic_atom": 4.2}]}, "structure": {"cell": {"a": 4.102, "b": 5.966, "c": 12.181}, "sites": [["Ba", "2a", 0, 0, 0], ["Ba", "2b", 0, 0.5, 0.1885], ["Mg", "2a", 0, 0, 0.4061], ["Al", "2b", 0, 0.5, 0.7431]], "relaxed_in": "r²SCAN", "starting_structure": "a calculated one from the Alexandria database"}, "ground_state": {"method": "r²SCAN", "program": "dft", "energy_above_hull_meV_per_atom": 77}, "notes_on_the_results": {"notes": ["By their coarse meshes of k-points, the list's energies can be several meV off.", "Another structure of this formula, one from Alexandria in space group Cmcm, lies 75 meV per atom below the crystal.", "The magnetic order is undecided, since the lowest states are too close to rank with confidence. The values are for one of them. Spins are opposed in all of the Al–Ba1 pairs at 3.60 Å and in none of the Al–Al pairs at 4.10 Å. DFT often gives a metal weak moments that the real one lacks, so this one's may not be real.", "This is the lowest state found from seven collinear starts. The list's distances and energies, per magnetic atom, are from rougher runs with fewer k-points, on the structure to which parallel spins first relaxed. With the two compared states relaxed and with the full k-points, the best other state whose large spins aren't parallel, which has no moments, lies 3.1 meV per magnetic atom higher. The atoms that count as magnetic here are half of the Ba and all of the Al."]}}